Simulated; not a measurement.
{"formula": "BaSrAg2Te2F2", "space_group": "P4mm", "property": "point defect", "of": {"defect": "K on Ba's site"}, "method": {"name": "HSE06 supercell at one k-point, with the atoms held where r²SCAN left them after a search in PBEsol, and corrected for its size", "program": "VASP 6.6.1, with our DFT code for the band gap and the permittivities, and pydefect 0.10.1 for the correction"}, "notes": ["Charges from +1 to −1 were calculated, in a supercell of 48 atoms whose images lie 9.9 Å apart. There, at one mean-value k-point, away from Γ, VASP relaxed seven defect structures with PBEsol, and then, with r²SCAN, the best at each charge that the defect held. A relaxation stops, often at its first step in the second functional, once it is predicted to gain under 4 meV more in the first or 8 meV in the second, and that gain is counted. One that runs out of steps may have up to 50 meV left. The size correction (after Kumagai and Oba) uses a static permittivity of 13.2 to 13.9 by axis.", "Only the nearest neighbours are listed, so longer bonds may be left out.", "A shallow level's depth isn't the hybrid's own, since the model takes its mass and permittivity from the study in r²SCAN.", "The remaining notes are on the crystal's structure and ground state.", "r²SCAN puts Cu's and Ag's filled d levels too high, so such a compound's gap is typically 0.6 to 1.1 eV too narrow, and can close.", "With spin–orbit coupling a gap in r²SCAN is usually too narrow, so it needn't be nearer the real one than the gap without."], "caution": "Some of these results are doubtful; see the notes after them.", "structure": {"cell": {"a": 4.439, "c": 9.715}, "sites": [["Ag", "2c", 0.5, 0, 0], ["Ba", "1a", 0, 0, 0.3634], ["Sr", "1b", 0.5, 0.5, 0.6436], ["Te", "1a", 0, 0, 0.8091], ["Te", "1b", 0.5, 0.5, 0.1925], ["F", "2c", 0.5, 0, 0.5159]], "relaxed_in": "r²SCAN", "starting_structure": "a calculated one from the Open Quantum Materials Database"}, "values": {"host_band_gap_eV": 2.29, "stable_charges": [0, -1], "transition_levels": [{"charges": "0/-1", "above_valence_band_eV": 0.07, "below_conduction_band_eV": 2.22, "kind": "shallow acceptor"}]}, "ground_state": {"method": "r²SCAN", "program": "our DFT code", "energy_above_hull_meV_per_atom": 7, "magnetic_order": "none"}, "notes_on_the_results": {"notes": ["VASP then ran HSE06 on two of the defect's structures and on the perfect cell, with the atoms held. Those are the states that were stable in r²SCAN or might become so, and the hybrid hasn't tested any other charge. The valence-band top is the perfect cell's highest level, moved by r²SCAN's step from its k-point to the true top, and the gap of 2.3 eV is HSE06's by our DFT code. These values leave out spin–orbit coupling, which narrows the ground state's gap by 0.20 eV.", "As the Fermi level rises through the gap, the defect's charge goes from 0 to −1. (0/−1) is shallow: no deeper state of its hole was found, and a hydrogen-like model with a calculated band mass of 0.88 free-electron masses binds it by roughly 0.066 eV. No positive state was found to be stable in the gap.", "Counting from the valence-band top, the study from r²SCAN's energies, in the same gap, has (0/−1) shallow, about 0.066 eV from the valence-band top by a hydrogen-like model.", "At a charge of −1, it has 4 F at 2.74 Å and 4 Te at 3.60 Å, where Ba had 4 F at 2.67 Å and 4 Te at 3.55 Å.", "In HSE06 some of the charge is in a band at a charge of 0, so that state is left out.", "These further numbers aren't settled. A state at a charge of 0 isn't counted, since some of the charge is in a band. If it is counted, then by HSE06's own states, at 0 and −1, (0/−1) lies 0.20 eV above the valence-band top. The energy of so spread a hole depends on the cell. At its one k-point, the perfect crystal's highest filled level lies 0.11 eV below the valence-band top, and the hole gains up to 0.11 eV by exchange with itself."], "on_the_method": {"known_error": "Only two deep acceptors' levels were checked, which were 0.06 and 0.13 eV deeper than measured."}}, "run_times": {"this_property": ["Our DFT code, r²SCAN single point (8 atoms, 75 k-points): 8 s on 4 vCPUs (AMD EPYC).", "Our DFT code, HSE06 single point with band energies (8 atoms, 75 k-points, bands at 1 k-point): 39 s on 16 vCPUs (AMD EPYC).", "Our DFT code, r²SCAN single point with band energies (8 atoms, 147 k-points, bands at 4 k-points): 11 s on 4 vCPUs (AMD EPYC).", "Our DFT code, r²SCAN DFPT Γ-point phonons, permittivity and Born charges with their ground state (8 atoms, 72 k-points, 200-point k-mesh for the density and further k-points of its own for the field's response): 34 s on 16 vCPUs (AMD EPYC).", "pydefect, finite-size charge corrections, 7 runs: 2 s each on 4 vCPUs, summing to 14 s.", "Its runs, timed or not, include those on the perfect crystal, and the semilocal search for the defect's structures."]}}